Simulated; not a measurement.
{"formula": "Ca8As5P", "space_group": "I-4", "property": "Bader charges", "method": {"name": "r²SCAN+rVV10, with Bader's analysis of the density", "program": "our DFT code", "known_error": "In our tests on over 100 crystals, our DFT code's and VASP's mean charges of an element differed by 0.01 e in the median, and by about 0.3 e at most, in perchlorates, where our DFT code's match a calculation with all the electrons."}, "notes": ["A Bader charge is not an oxidation state: in a salt it's usually smaller, and in an alloy it also counts how the atoms share the space.", "Our own script averages the atoms' charges, and gives any maximum of the density on a bond between two like atoms of a non-metal or metalloid to those atoms.", "Electrons between the atoms, as in an electride, count as an atom's unless the density has a maximum there."], "values": {"mean_charges_e": {"Ca": 1.39, "As": -1.84, "P": -1.94}, "mean_basin_volumes_Å3": {"Ca": 14.4, "As": 38.9, "P": 37.2}}, "structure": {"cell": {"a": 8.84, "c": 8.869}, "sites": [["Ca", "8g", 0.0693, 0.1838, 0.304], ["Ca", "8g", 0.071, 0.3225, 0.948], ["As", "2a", 0, 0, 0], ["As", "8g", 0.1242, 0.2506, 0.6261], ["P", "2c", 0, 0.5, 0.25]], "relaxed_in": "r²SCAN+rVV10", "starting_structure": "a calculated one from the Alexandria database"}, "ground_state": {"method": "r²SCAN+rVV10", "program": "our DFT code", "energy_above_hull_meV_per_atom": 50, "magnetic_order": "none"}, "notes_on_the_results": {"notes": ["The remaining notes are on the crystal's structure and ground state.", "The ground state's Fermi level lies about 0.6 eV below a gap of about 1.9 eV, with 2 holes between them for every 14 atoms."]}, "run_times": {"this_property": ["Our DFT code, r²SCAN+rVV10 single point with Bader charges (14 atoms, 256 k-points): 21 s on 16 vCPUs (AMD EPYC)."]}}